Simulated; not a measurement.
{"formula": "PbSe2", "space_group": "C2/m", "property": "surface energy and band edges", "of": {"face": "(1 1 0)", "termination": "half a plane of Se, with half a plane of Se at 0.08 Å and Pb at 1.25 Å beneath it as cut"}, "method": {"name": "r²SCAN+rVV10 on a slab", "program": "dft"}, "notes": ["The cut isn't flat, but goes round some atoms.", "The cut breaks 11.2 Pb–Se (2.99 to 3.31 Å) bonds per nm², for the two new faces together.", "The slab is bare and stoichiometric. A learned potential (PET-OMat) chose its cut and starting positions, from which r²SCAN+rVV10 relaxed it, with its middle held.", "The values leave out spin–orbit coupling.", "The remaining notes are on the crystal's structure and ground state.", "With spin–orbit coupling a gap in r²SCAN+rVV10 is usually too narrow, so it needn't be nearer the real one than the gap without."], "caution": "Some of these results are doubtful; see the notes after them.", "structure": {"cell": {"a": 10.171, "b": 4.447, "c": 8.493, "beta": 110.53}, "sites": [["Pb", "4i", 0.2, 0, 0.2301], ["Se", "4i", 0.1231, 0, 0.5349], ["Se", "4i", 0.4898, 0, 0.1355]], "relaxed_in": "r²SCAN+rVV10", "starting_structure": "a calculated one from the Alexandria database", "slab": {"atoms": 48, "thickness_A": 16.1, "surface_cell": {"a": 8.49, "b": 11.1, "gamma": 71.3}}}, "values": {"surface_energy_J_per_m2": null, "ionisation_energy_eV": null, "electron_affinity_eV": null}, "ground_state": {"method": "r²SCAN+rVV10", "program": "dft", "energy_above_hull_meV_per_atom": 98, "magnetic_order": "none"}, "notes_on_the_results": {"notes": ["More than 3.5 Å below the face, neighbouring atoms move 0.5 Å against each other as the slab relaxes, so it may no longer be a piece of this crystal. So its figures are unreliable, and none is given as a value.", "The remaining notes are on the crystal's structure and ground state.", "Another structure of this formula, one from the Materials Project in space group I4/mcm, lies 68 meV per atom below the crystal.", "Spin–orbit coupling narrows the gap in r²SCAN+rVV10 little, if at all. In our tests on such compounds of Pb, Bi or Po, that gap was typically 20 to 30% narrower than HSE06's, which may itself be too wide."], "on_the_method": {"known_error": "None applies, since it gives no value."}}, "run_times": {"this_property": ["The learned potential PET-OMat, first guess at the structure, which DFT may not use (6 atoms): 7 s on 4 vCPUs (Intel Xeon).", "The learned potential PET-OMat, screening and relaxations of candidate slabs, 4 runs (at most 128 atoms): from 51 s (1 face) to 5.8 min (15 faces) on 16 vCPUs (AMD EPYC), summing to 9.2 min.", "r²SCAN+rVV10 relaxation in a fixed cell, 8 runs (cell with vacuum): from 19 s (24 atoms, 15 k-points, 5 steps) to 1.9 min (36 atoms, 35 k-points, 9 steps) on 16 vCPUs (AMD EPYC), summing to 6.8 min.", "r²SCAN+rVV10 single point, 11 runs: from 7 s (12 atoms, 108 k-points) to 68 s (36 atoms, 70 k-points, cell with vacuum) on 16 vCPUs, summing to 5.0 min.", "r²SCAN+rVV10 single point, 3 runs: from 21 s (6 atoms, 180 k-points) to 37 s (24 atoms, 8 k-points, cell with vacuum) on 4 vCPUs (Intel Xeon), summing to 80 s.", "r²SCAN+rVV10 single point with band energies, 2 runs (cell with vacuum): 37 s (36 atoms, 21 k-points, bands at 21 k-points) and 57 s (42 atoms, 18 k-points, bands at 22 k-points) on 16 vCPUs (AMD EPYC).", "r²SCAN+rVV10 single point with band energies, 2 runs (6 atoms, bands at 1 k-point): 11 s (100 k-points) and 12 s (98 k-points) on 4 vCPUs (Intel Xeon).", "HSE06 single point with band energies (6 atoms, 100 k-points, bands at 6 k-points): 15 s on 16 vCPUs (AMD EPYC).", "HSE06 single point, 3 runs (cell with vacuum): from 60 s (30 atoms, 6 k-points) to 2.1 min (24 atoms, 12 k-points) on 16 vCPUs (AMD EPYC), summing to 4.1 min.", "Together these used 7.3 vCPU-hours.", "These runs were for 4 cuts of its faces together."]}}